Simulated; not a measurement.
{"formula": "CaPuV2O8", "space_group": "I-4m2", "property": "magnetic ground state among collinear orders", "method": {"name": "r²SCAN", "program": "dft", "known_error": "On compounds of Ce, Yb and the actinides in our tests, it told rightly whether a magnet has a net moment or is an antiferromagnet in 29 of 41, and gave moments to 30 of 43 that have no magnetic order."}, "notes": ["The moments are spins alone, and a site's is that within a sphere whose radius is about 0.4 of its atom's shortest bond.", "The values with spin–orbit coupling rest on a further run, with no atom moved and the spins started along c. All the others leave it out. A small change in an actinide's spin doesn't show that the coupling matters little.", "A partly filled 5f shell has several states in r²SCAN, and a calculation can end in one that is up to 0.1 eV per atom above the lowest, with another gap and another ranking of the magnetic orders.", "The moments on plutonium are the spins alone, without the orbital moment, which opposes the spin and is usually as large or larger. The real moments on plutonium, and their order, may be quite different, or they may vanish.", "r²SCAN puts the filled 5f levels of plutonium too high and the empty ones too low, so the real gap may be much wider than r²SCAN's, as it was by 1.5 to 2 eV in our tests of three dioxides."], "caution": "Some of these results are doubtful; see the notes after them.", "values": {"magnetic_order": "ferromagnetic", "kind_of_order_is_decided_in_this_method": false, "net_moment_μB_per_formula_unit": 4.0, "magnetisation_T": 0.29, "site_moments_μB": {"Pu": 3.55}, "with_spin_orbit": {"sizes_of_spin_moments_μB": {"Pu": 3.39}, "net_spin_moment_μB_per_formula_unit": 3.84}, "without_it_on_the_same_k_points": {"sizes_of_spin_moments_μB": {"Pu": 3.55}, "net_spin_moment_μB_per_formula_unit": 4.0}, "list_of_orders_from_another_structure_or_filling": [{"order": "spins opposed in half of the Pu–Pu pairs at 5.98 Å, all at 6.31 Å and half at 7.18 Å", "energy_meV_per_magnetic_atom": -494}, {"order": "spins opposed in half of the Pu–Pu pairs at 5.98 Å, none at 6.31 Å and all at 7.18 Å", "energy_meV_per_magnetic_atom": -397}, {"order": "spins opposed in all of the Pu–Pu pairs at 5.98 Å, none at 6.31 Å and none at 7.18 Å", "energy_meV_per_magnetic_atom": -397}, {"order": "parallel spins", "energy_meV_per_magnetic_atom": 0}]}, "structure": {"cell": {"a": 7.189, "c": 6.31}, "sites": [["Ca", "2a", 0, 0, 0], ["Pu", "2c", 0, 0.5, 0.25], ["V", "2b", 0, 0, 0.5], ["V", "2d", 0, 0.5, 0.75], ["O", "8i", 0.1875, 0, 0.6666], ["O", "8i", 0.3216, 0, 0.0713]], "relaxed_in": "r²SCAN", "starting_structure": "a calculated one from the Alexandria database"}, "ground_state": {"method": "r²SCAN", "program": "dft", "energy_above_hull_meV_per_atom": 0}, "notes_on_the_results": {"notes": ["By their coarse meshes of k-points, the list's energies can be several meV off.", "The magnetic order is undecided, since the lowest states are too close to rank with confidence. One of them has opposed spins and no net moment, and the values are for another.", "No state is clearly lower than this one, of those found from 15 collinear starts. The list's distances and energies, per Pu, are from rougher runs with fewer k-points, on the structure to which parallel spins first relaxed. With the two compared states relaxed and with the full k-points, the best other state lies 0.2 meV per Pu lower. That is so slight that parallel spins are shown by convention. The gap depends on the order: in r²SCAN and on the same k-points, another state, with opposed spins and no net moment, has a gap that is 0.10 eV wider. The list leaves out further states, from −398 up. In the list, the state at 0 is a metal.", "Parallel spins gain 508 meV per Pu on leaving the crystal's symmetry, under which the electrons share a degenerate level's orbitals equally. That comes from filling some of those orbitals rather than others, together with the distortion, and mostly from the filling if the atoms hardly move.", "Spin–orbit coupling, which the search of orders leaves out, splits an f shell's levels by itself, so the real crystal may gain nothing by distorting.", "A distortion to a lower symmetry strains the crystal by up to 0.2% and shifts atoms by up to 0.04 Å, which is averaged out in the structure that is given. Before that averaging, Pu has 8 O at 2.26 to 2.41 Å.", "The list is from before parallel spins gained 508 meV per Pu, so its differences hold much of that gain, and aren't couplings of the spins."]}}